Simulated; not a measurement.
{"film": "amorphous In–Ga–Zn oxide (In:Ga:Zn = 3:1:1)", "defect": "one added H", "method": "Plane-wave PAW DFT in VASP 6.6.1, with the potentials In_d, Ga_d_GW, Zn, O and H, at 450 eV, in a periodic amorphous cell of about 72 metal atoms, made self-consistent at the one k-point (¼, ¼, ¼). Each run begins with a rough one in PBEsol, which in a charged cell gives a BRMIX warning, as it starts from neutral atoms. Every run is a single point at a structure that r²SCAN relaxed in our DFT code, in a cell that a learned potential had quenched. A defect's structure is a minimum from a search about one site. It needn't be the lowest there, nor its charge the stable one. The cell has one defect for about 100 O, and a uniform background cancels any charge. Its O are matched to the perfect film's by the least movement, which also names any vacant site, and a distance from the defect is from the nearest of that site and its H. r²SCAN and LAK are meta-GGAs, and HSE06 is a screened hybrid. A shift is a core electron's binding energy, as XPS sees it, less its element's mean in the perfect cell. An initial-state shift has no hole, and is that of the depth of r²SCAN's 1s level, for the metals too. A shift with the hole comes from the cost in total energy of taking an electron from one atom's O 1s, In 3d, Ga 2p or Zn 2p shell and out of the cell, while the valence electrons relax, without spin, and the atoms and the other core electrons are held. That cost less the 1s level's depth is set against its mean over eight O, or two atoms of that metal, drawn at random from the perfect cell, and the difference is added to the initial-state shift. A defect's cell is aligned with the perfect one on the levels of the half of the atoms that lie furthest from the defect. The atoms described are any hydroxyl's O, the nearest metal to any H on metal and, where electrons are trapped, the nearby metal or pair of metals whose spheres gain most s electrons in r²SCAN. Beside an H, those must also match the metals that hold the electrons in our DFT code. If that leaves no O or no metal, the most changed one is added, which is that within 4 Å whose 1s level the defect moves most, up or down. In, Ga and Zn count as bonded to O within 2.65, 2.35 and 2.5 Å, and to H within 2.45, 2.2 and 2.25, and H to O within 1.3.", "film's_making": "The film is modelled by 8 cubic, periodic and stoichiometric cells of 168 atoms, with no surface and no hydrogen of their own. A learned potential cooled each from a melt, at 10 K/ps from 1,900 to 700 K, at no pressure. r²SCAN relaxed the cells to zero pressure, though a cube keeps a shear stress of about 1 GPa, and aged them: it put a vacancy (neutral, and +2) or a proton at each O, or a hydride beside each metal atom, relaxed, undid that and relaxed again, and kept any form that was over 0.04 eV lower with no O–O or metal–metal bond. A wider search can still find lower ones. A sputtered or ALD film isn't made so, and its structure may differ.", "known_errors": "An initial-state shift can have the wrong sign beside a defect: in our first 450 or so defects, r²SCAN's hole added 0.4 to 1.0 eV at a hydroxyl, and took 0.3 to 1.0 eV from a metal with trapped electrons, 0.2 ± 0.1 from a hydride's metal and 0.1 ± 0.2 from an O beside a vacancy. Beside a charged defect that was alone, with no free carriers, the shifts would be roughly 0.2 eV higher for each positive charge and lower for each negative one, which can be 100% of them, and that isn't added. The few drawn atoms leave the zero of the shifts with a hole unsure by about 0.04 eV, or 8% of a shift of 0.5 eV. In five defects' cells, a cutoff of 600 eV or four k-points moved r²SCAN's shifts by at most 0.01 eV, or 2% of their mean size. Between gases, such shifts were within about 5% of those of PySCF with all electrons, though each metal had only two or three gases. No larger cell was tried, and no second code has repeated a film.", "lab_check": "Against hydroxyls' measured O 1s shifts in eight crystalline hydroxides and oxyhydroxides, r²SCAN's were 14% (0.16 eV) off on average, mostly too small, which passes our bar of 25%. LAK's and HSE06's were 12% off. In amorphous InGaZnO₄, ZnGa₂O₄ and ZnAl₂O₄, seven separations of O 1s from a metal's line, less the same in that metal's own oxide, were 92% (0.23 eV) off in r²SCAN, which misses that bar, though the sources themselves scatter by 0.1 to 0.3 eV. The shifts of metal–metal bonds in GaSe and InSe had the right sign and were 33% too small, but are too few for a test. No shift at a vacancy or a hydride was checked.", "series": "XPS shifts: added H atoms in amorphous In–Ga–Zn oxide (In:Ga:Zn = 3:1:1)", "cell": {"name": "cell 1, site 127", "atoms_with_no_defect": "In42 Ga14 Zn14 O98", "side_Å": 13.01, "film's_density_g/cm³": 6.27}, "charge": "+1", "hydrogen_is": "a hydroxyl", "atoms_within_4_Å_of_the_defect_or_described_below,_by_their_numbers_in_this_cell,_xyz_in_Å": "H 168: 0.00 0.00 0.00; O 102: 0.56 0.79 0.14; O 120: -0.50 -1.95 -0.81; In 37: 0.52 1.51 -2.05; O 115: 0.94 -1.32 2.06; Zn 60: -0.35 -2.41 1.10; O 151: -1.45 1.88 -1.25; In 15: 2.42 -0.05 1.16; Ga 51: 1.23 -1.90 -1.51; In 39: -0.75 2.59 0.73; O 114: 0.64 -0.47 -2.78; Zn 69: -0.59 -0.21 2.84; O 127: 2.75 -1.05 -0.75; Ga 48: -2.68 0.49 -1.59; O 133: -1.88 -1.57 2.14; O 143: -0.79 1.70 2.71; O 118: -3.61 -0.38 -0.24; O 134: 1.79 -3.26 0.03; O 110: 1.31 3.16 1.55; O 148: 1.32 3.31 -1.32; O 137: 3.56 1.47 0.23; Ga 50: 2.45 3.02 0.10; O 122: -2.43 -0.53 -3.06; O 92: 2.37 0.91 3.06", "atoms": [{"line": "O 1s of atom 102", "is": "a hydroxyl's O", "neighbours_(and_how_many_O_each_metal_has)": "In at 2.28 Å (6 O), In at 2.30 Å (6 O), In at 2.31 Å (6 O); H at 0.977 Å", "from_the_defect_Å": 0.98, "in_the_perfect_film": "In at 2.13 Å (6 O), Ga at 2.13 Å (5 O), In at 2.16 Å (6 O), In at 2.17 Å (6 O)", "moved_from_there_Å": 0.61, "initial-state_shift_in_r²SCAN_eV": 1.38, "of_which_the_change_from_the_perfect_film_eV": 1.28, "shift_with_the_hole_eV": {"r²SCAN": 2.0, "LAK": 2.17, "HSE06": 2.03}}, {"line": "In 3d of atom 15", "is": "the most changed metal within 4 Å", "neighbours": "O at 2.12, 2.13, 2.14, 2.17, 2.28 and 2.32 Å; nearest metal In at 3.05 Å", "from_the_defect_Å": 2.68, "in_the_perfect_film": "O at 2.13, 2.14, 2.16, 2.16, 2.18 and 2.39 Å; nearest metal Ga at 3.05 Å", "moved_from_there_Å": 0.1, "initial-state_shift_in_r²SCAN_eV": 0.29, "of_which_the_change_from_the_perfect_film_eV": 0.27, "shift_with_the_hole_eV": {"r²SCAN": 0.25, "LAK": 0.28, "HSE06": 0.27}}], "other_atoms_within_4_Å": {"columns": "the atom (and its neighbours), its distance from the defect in Å, its initial-state shift in r²SCAN, and the change in that from the perfect film, in eV", "rows": ["O 120 (InGaZn) 2.17 -0.11 0.20", "In 37 (6 O) 2.60 0.15 0.23", "O 115 (In2Zn2) 2.62 0.55 0.01", "Zn 60 (4 O) 2.68 -0.02 0.13", "O 151 (In3Ga) 2.68 0.94 0.07", "Ga 51 (5 O) 2.72 -0.09 0.10", "In 39 (6 O) 2.79 0.79 0.19", "O 114 (In2GaZn) 2.89 0.27 0.09", "Zn 69 (4 O) 2.91 0.20 0.03", "O 127 (In2Ga2) 3.04 0.31 0.11", "Ga 48 (4 O) 3.16 0.35 0.03", "O 133 (InGaZn2) 3.25 0.03 0.02", "O 143 (InGaZn2) 3.30 0.81 -0.01", "O 118 (InGa2) 3.64 0.47 0.03", "O 134 (InGa2) 3.72 -0.19 0.07", "O 110 (In2GaZn) 3.76 0.47 0.41", "O 148 (In3Ga) 3.80 0.18 0.30", "O 137 (In3Ga) 3.86 0.65 0.31", "Ga 50 (4 O, was 5 O) 3.88 0.26 0.23", "O 122 (In2Ga) 3.94 0.08 0.04", "O 92 (InZn3) 3.98 -0.05 0.10"]}, "initial-state_shifts_in_r²SCAN_of_the_cell's_97_O_other_than_a_hydroxyl's": {"mean_change_from_the_perfect_film_of_the_14_within_4_Å_eV": 0.12, "greatest_eV": {"here": 0.94, "at_the_same_sites_in_the_perfect_film": 0.86}, "number_over_+0.8_eV": {"here": 4, "at_the_same_sites_in_the_perfect_film": 3}}, "rough_addition_to_the_shifts_beside_the_defect_if_it_were_alone,_with_no_background_or_free_carriers,_as_a_point_charge_in_the_film's_calculated_static_permittivity_eV": 0.18, "mean_seconds_for_one_hole_on_16_vCPUs,_with_the_last_two_starting_from_r²SCAN's_orbitals": {"the start in PBEsol": 330, "r²SCAN": 536, "LAK": 691, "HSE06": 3406}, "run_times": ["r²SCAN ground state, with core levels and field gradients, in VASP, 2 runs (168 to 169 atoms): 529 to 826 s each on 16 vCPUs (AMD EPYC, Intel Xeon).", "single points with a core hole in r²SCAN, then LAK, then HSE06, in VASP, 2 runs (169 atoms): 4,704 to 5,224 s each on 16 vCPUs (AMD EPYC).", "LAK ground state, with core levels and field gradients, in VASP (169 atoms): 619 s on 16 vCPUs (Intel Xeon).", "HSE06 ground state, with core levels and field gradients, in VASP (169 atoms): 3,244 s on 16 vCPUs (AMD EPYC)."]}